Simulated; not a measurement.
{"formula": "Ca2Zn3Ga4Ge", "space_group": "P-4m2", "property": "surface energy and work function", "of": {"face": "(1 0 0)", "terminations": ["CaZn2Ga2, with CaZnGa2Ge at 2.08 Å beneath it as cut", "CaZnGa2Ge, with CaZn2Ga2 at 2.08 Å beneath it as cut"]}, "method": {"name": "r²SCAN on a slab", "program": "dft", "known_error": "In our r²SCAN tests, work functions were 0.2 eV too low on average and up to 0.7 (37 faces of 16 crystals), and five elements' mean surface energies within 21% of measurement; compounds' are untested."}, "notes": ["The surface stress is rough: in our test on one face of a metal, it went from 0.8 to 1.9 N/m with the mesh and the thickness.", "The cut breaks 13.1 Ca–Ga (3.20 to 3.39 Å), 10.9 Ca–Zn (3.17 to 3.51 Å), 6.6 Zn–Ga (2.56 to 2.60 Å), 4.4 Ga–Ga (2.94 Å), 4.4 Zn–Ge (2.94 Å), 2.2 Ca–Ge (3.51 Å) and 2.2 Ga–Ge (2.60 Å) bonds per nm², for the two new faces together.", "The slab's two sides differ, so its energy and stress are their means, and any pair of numbers is in the order of the terminations.", "The slab is bare and stoichiometric. A learned potential (PET-OMat) chose its cut and starting positions, from which r²SCAN relaxed it, with its middle held. A reconstruction may have been missed, and no other thickness was tried."], "structure": {"cell": {"a": 4.161, "c": 10.999}, "sites": [["Ca", "2g", 0, 0.5, 0.257], ["Zn", "1a", 0, 0, 0], ["Zn", "2g", 0, 0.5, 0.6358], ["Ga", "1c", 0.5, 0.5, 0.5], ["Ga", "1d", 0, 0, 0.5], ["Ga", "2g", 0, 0.5, 0.8579], ["Ge", "1b", 0.5, 0.5, 0]], "relaxed_in": "r²SCAN", "starting_structure": "a calculated one from the Alexandria database", "slab": {"atoms": 30, "thickness_A": 12.5, "surface_cell": {"a": 4.16, "b": 11.0, "gamma": 90.0}}}, "values": {"mean_surface_energy_J_per_m2": 0.86, "work_function_eV": [3.91, 3.91], "mean_tensile_surface_stress_averaged_over_directions_N_per_m": 2.0, "outer_atoms_move_out_from_slab_middle_A": [{"Ca": -0.07, "Zn": 0.13, "Ga": {"least": 0.03, "greatest": 0.28}}, {"Ca": -0.08, "Zn": 0.1, "Ga": 0.06, "Ge": 0.09}]}, "ground_state": {"method": "r²SCAN", "program": "dft", "energy_above_hull_meV_per_atom": 52, "magnetic_order": "none"}, "run_times": {"this_property": ["The learned potential PET-OMat, first guess at the structure, which DFT may not use (10 atoms): 13 s on 4 vCPUs (AMD EPYC).", "The learned potential PET-OMat, screening and relaxations of candidate slabs, 3 runs (at most 112 atoms): from 28 s (1 face) to 5.2 min (13 faces) on 16 vCPUs, summing to 6.2 min.", "r²SCAN relaxation in a fixed cell, 4 runs (cell with vacuum): from 20 s (10 atoms, 81 k-points, 4 steps) to 62 s (30 atoms, 36 k-points, 4 steps) on 16 vCPUs, summing to 3.0 min.", "r²SCAN single point, 7 runs: from 11 s (10 atoms, 1,014 k-points) to 3.2 min (40 atoms, 50 k-points, cell with vacuum) on 16 vCPUs, summing to 6.8 min.", "r²SCAN single point (10 atoms, 169 k-points, cell with vacuum): 77 s on 4 vCPUs (Intel Xeon).", "Together these used 4.4 vCPU-hours.", "These runs were for 4 cuts of its faces together."]}}